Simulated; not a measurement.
{"material": "amorphous TiZrO₄ on 4H-SiC", "family": "amorphous insulators on GaN and silicon carbide", "design": {"channel": "4H-SiC", "host": "Zr", "guest": "Ti", "share": 0.5, "nitrogen": 0}, "what": "one periodic stack of amorphous TiZrO₄ and 4H-SiC(0001), with two interfaces", "formula": "Ti16Zr16C120H24O76Si120", "method": "Quenched from the melt with the learned potential PET-MAD, and partly relaxed in r²SCAN with the channel's inner planes held. The barriers use this stack's line-up, HSE06 edges for the channel, and dielectric-dependent PBE0 edges for the vibrating glass. The channel is two mirrored halves, whose backs are capped with hydrogen and face each other across a gap.", "check_against_measurements": {"summary": "Barriers for holes were compared with 18 photoemission values from three groups, mostly of simple oxides on GaN. A change of insulator within one group's values was 0.63 eV off, against 1.03 eV for predicting no change, but among the metal oxides alone it was hardly better than predicting no change. Barriers for electrons failed the same check (1.6 eV off, no better than no change), and oxynitrides, the interface's own dipole and the other properties are unchecked.", "properties": {"barrier for holes": {"bar": "missed, with an error in a change of 0.63 eV, where 0.5 was allowed and predicting no change gives 1.03", "least_change_taken_as_resolved": "0.65 eV"}}, "failed": {"barrier for electrons": "an error in a change of 1.63 eV, against a bar of 0.50 and 1.60 for predicting no change"}}, "caveats": ["The hybrid's gaps of these glasses can miss those of real films by about 2 eV either way. Silica's is 9.9 eV against a measured 8.9 (Afanas'ev and Stesmans, 2000), and MgO's barriers on GaN are 2.3 eV for holes and 0.1 for electrons, against a measured 1.2 and 2.8 (Supardan and colleagues, 2019)."], "caution": "Some of these results are doubtful; see the notes after them.", "quench_ps": 13.8, "barriers_ev": {"electrons": -0.36, "holes": 2.259}, "r2scan_gap_at_one_k_point_ev": 1.524, "largest_force_left_ev_angstrom": 0.068, "structure_from_learned_potential": {"lattice_angstrom": [[9.228, 5.328, 0.0], [-9.228, 5.328, 0.0], [0.0, 0.0, 43.156]], "sites_fractional": [["Si", 0.9952, 0.5035, 0.6356], ["Si", 0.1677, 0.8356, 0.6337], ["Si", 0.9969, 0.001, 0.6356], ["Si", 0.1648, 0.3355, 0.6341], ["Si", 0.3284, 0.6673, 0.6353], ["Si", 0.3322, 0.1698, 0.6344], ["Si", 0.4966, 0.505, 0.6354], ["Si", 0.6645, 0.8334, 0.6356], ["Si", 0.5006, 0.0064, 0.6356], ["Si", 0.6628, 0.3371, 0.6335], ["Si", 0.8287, 0.6678, 0.6363], ["Si", 0.8358, 0.1714, 0.6352], ["C", 0.1635, 0.6671, 0.6201], ["C", 0.3334, 0.0034, 0.6199], ["C", 0.1633, 0.167, 0.6207], ["C", 0.3307, 0.502, 0.6202], ["C", 0.498, 0.8359, 0.6219], ["C", 0.4967, 0.3377, 0.62], ["C", 0.6649, 0.6683, 0.6204], ["C", 0.831, 0.0013, 0.621], ["C", 0.6683, 0.1707, 0.6206], ["C", 0.8305, 0.5039, 0.6202], ["C", 0.9972, 0.8343, 0.6216], ["C", 0.9996, 0.338, 0.6204], ["Si", 0.166, 0.6663, 0.5767], ["Si", 0.3337, 0.0006, 0.5766], ["Si", 0.1659, 0.1664, 0.5768], ["Si", 0.333, 0.5003, 0.5767], ["Si", 0.4996, 0.8338, 0.5774], ["Si", 0.4994, 0.3344, 0.5766], ["Si", 0.6665, 0.6666, 0.5769], ["Si", 0.8328, 0.0, 0.577], ["Si", 0.6671, 0.1672, 0.5769], ["Si", 0.8329, 0.501, 0.5767], ["Si", 0.999, 0.8332, 0.5771], ["Si", 0.9999, 0.3344, 0.5768], ["C", 0.1667, 0.5, 0.5622], ["C", 0.3333, 0.8333, 0.5622], ["C", 0.1667, 1.0, 0.5622], ["C", 0.3333, 0.3333, 0.5622], ["C", 0.5, 0.6667, 0.5622], ["C", 0.5, 0.1667, 0.5622], ["C", 0.6667, 0.5, 0.5622], ["C", 0.8333, 0.8333, 0.5622], ["C", 0.6667, 1.0, 0.5622], ["C", 0.8333, 0.3333, 0.5622], ["C", 0.0, 0.6667, 0.5622], ["C", 0.0, 0.1667, 0.5622], ["Si", 0.1667, 0.5, 0.5183], ["Si", 0.3333, 0.8333, 0.5183], ["Si", 0.1667, 1.0, 0.5183], ["Si", 0.3333, 0.3333, 0.5183], ["Si", 0.5, 0.6667, 0.5183], ["Si", 0.5, 0.1667, 0.5183], ["Si", 0.6667, 0.5, 0.5183], ["Si", 0.8333, 0.8333, 0.5183], ["Si", 0.6667, 1.0, 0.5183], ["Si", 0.8333, 0.3333, 0.5183], ["Si", 0.0, 0.6667, 0.5183], ["Si", 0.0, 0.1667, 0.5183], ["C", 0.1667, 0.6667, 0.5037], ["C", 0.3333, 0.0, 0.5037], ["C", 0.1667, 0.1667, 0.5037], ["C", 0.3333, 0.5, 0.5037], ["C", 0.5, 0.8333, 0.5037], ["C", 0.5, 0.3333, 0.5037], ["C", 0.6667, 0.6667, 0.5037], ["C", 0.8333, 0.0, 0.5037], ["C", 0.6667, 0.1667, 0.5037], ["C", 0.8333, 0.5, 0.5037], ["C", 0.0, 0.8333, 0.5037], ["C", 0.0, 0.3333, 0.5037], ["Si", 0.1667, 0.6667, 0.46], ["Si", 0.3333, 0.0, 0.46], ["Si", 0.1667, 0.1667, 0.46], ["Si", 0.3333, 0.5, 0.46], ["Si", 0.5, 0.8333, 0.46], ["Si", 0.5, 0.3333, 0.46], ["Si", 0.6667, 0.6667, 0.46], ["Si", 0.8333, 0.0, 0.46], ["Si", 0.6667, 0.1667, 0.46], ["Si", 0.8333, 0.5, 0.46], ["Si", 0.0, 0.8333, 0.46], ["Si", 0.0, 0.3333, 0.46], ["C", 1.0, 0.5, 0.4455], ["C", 0.1667, 0.8333, 0.4455], ["C", 0.0, 0.0, 0.4455], ["C", 0.1667, 0.3333, 0.4455], ["C", 0.3333, 0.6667, 0.4455], ["C", 0.3333, 0.1667, 0.4455], ["C", 0.5, 0.5, 0.4455], ["C", 0.6667, 0.8333, 0.4455], ["C", 0.5, 1.0, 0.4455], ["C", 0.6667, 0.3333, 0.4455], ["C", 0.8333, 0.6667, 0.4455], ["C", 0.8333, 0.1667, 0.4455], ["Si", 1.0, 0.5, 0.4016], ["Si", 0.1667, 0.8333, 0.4016], ["Si", 0.0, 0.0, 0.4016], ["Si", 0.1667, 0.3333, 0.4016], ["Si", 0.3333, 0.6667, 0.4016], ["Si", 0.3333, 0.1667, 0.4016], ["Si", 0.5, 0.5, 0.4016], ["Si", 0.6667, 0.8333, 0.4016], ["Si", 0.5, 1.0, 0.4016], ["Si", 0.6667, 0.3333, 0.4016], ["Si", 0.8333, 0.6667, 0.4016], ["Si", 0.8333, 0.1667, 0.4016], ["C", 0.1667, 0.6667, 0.387], ["C", 0.3333, 0.0, 0.387], ["C", 0.1667, 0.1667, 0.387], ["C", 0.3333, 0.5, 0.387], ["C", 0.5, 0.8333, 0.387], ["C", 0.5, 0.3333, 0.387], ["C", 0.6667, 0.6667, 0.387], ["C", 0.8333, 0.0, 0.387], ["C", 0.6667, 0.1667, 0.387], ["C", 0.8333, 0.5, 0.387], ["C", 0.0, 0.8333, 0.387], ["C", 0.0, 0.3333, 0.387], ["H", 0.1667, 0.6667, 0.3622], ["H", 0.3333, 0.0, 0.3622], ["H", 0.1667, 0.1667, 0.3622], ["H", 0.3333, 0.5, 0.3622], ["H", 0.5, 0.8333, 0.3622], ["H", 0.5, 0.3333, 0.3622], ["H", 0.6667, 0.6667, 0.3622], ["H", 0.8333, 0.0, 0.3622], ["H", 0.6667, 0.1667, 0.3622], ["H", 0.8333, 0.5, 0.3622], ["H", 0.0, 0.8333, 0.3622], ["H", 0.0, 0.3333, 0.3622], ["Si", 0.9999, 0.5012, 0.0008], ["Si", 0.1667, 0.8285, 0.0004], ["Si", 0.0003, 0.999, 0.9999], ["Si", 0.1685, 0.3355, 0.0002], ["Si", 0.337, 0.6674, 0.9997], ["Si", 0.3303, 0.1597, 0.9986], ["Si", 0.4991, 0.4988, 0.999], ["Si", 0.6666, 0.8352, 0.9993], ["Si", 0.5015, 0.0004, 0.0009], ["Si", 0.6681, 0.3383, 0.9993], ["Si", 0.8347, 0.669, 0.9989], ["Si", 0.8403, 0.1708, 0.9981], ["C", 0.1695, 0.6654, 0.0149], ["C", 0.3329, 0.9975, 0.0147], ["C", 0.167, 0.1664, 0.0137], ["C", 0.3354, 0.5008, 0.0144], ["C", 0.5014, 0.8336, 0.0151], ["C", 0.4965, 0.3305, 0.0134], ["C", 0.6666, 0.667, 0.0133], ["C", 0.8339, 0.0008, 0.0138], ["C", 0.6706, 0.17, 0.0129], ["C", 0.8337, 0.5031, 0.0148], ["C", 0.0008, 0.8327, 0.0144], ["C", 0.0021, 0.3351, 0.0148], ["Si", 0.1675, 0.6665, 0.0584], ["Si", 0.3332, 0.9997, 0.0583], ["Si", 0.1669, 0.1666, 0.0579], ["Si", 0.3338, 0.5002, 0.0582], ["Si", 0.5002, 0.8331, 0.0584], ["Si", 0.499, 0.3326, 0.0577], ["Si", 0.6667, 0.6667, 0.0577], ["Si", 0.8332, 0.0002, 0.0579], ["Si", 0.6679, 0.1676, 0.0576], ["Si", 0.8332, 0.5008, 0.0582], ["Si", 0.9999, 0.8329, 0.0581], ["Si", 0.0001, 0.3334, 0.0582], ["C", 0.1667, 0.5, 0.0728], ["C", 0.3333, 0.8333, 0.0728], ["C", 0.1667, 1.0, 0.0728], ["C", 0.3333, 0.3333, 0.0728], ["C", 0.5, 0.6667, 0.0728], ["C", 0.5, 0.1667, 0.0728], ["C", 0.6667, 0.5, 0.0728], ["C", 0.8333, 0.8333, 0.0728], ["C", 0.6667, 1.0, 0.0728], ["C", 0.8333, 0.3333, 0.0728], ["C", 0.0, 0.6667, 0.0728], ["C", 0.0, 0.1667, 0.0728], ["Si", 0.1667, 0.5, 0.1167], ["Si", 0.3333, 0.8333, 0.1167], ["Si", 0.1667, 1.0, 0.1167], ["Si", 0.3333, 0.3333, 0.1167], ["Si", 0.5, 0.6667, 0.1167], ["Si", 0.5, 0.1667, 0.1167], ["Si", 0.6667, 0.5, 0.1167], ["Si", 0.8333, 0.8333, 0.1167], ["Si", 0.6667, 1.0, 0.1167], ["Si", 0.8333, 0.3333, 0.1167], ["Si", 0.0, 0.6667, 0.1167], ["Si", 0.0, 0.1667, 0.1167], ["C", 0.1667, 0.6667, 0.1313], ["C", 0.3333, 0.0, 0.1313], ["C", 0.1667, 0.1667, 0.1313], ["C", 0.3333, 0.5, 0.1313], ["C", 0.5, 0.8333, 0.1313], ["C", 0.5, 0.3333, 0.1313], ["C", 0.6667, 0.6667, 0.1313], ["C", 0.8333, 0.0, 0.1313], ["C", 0.6667, 0.1667, 0.1313], ["C", 0.8333, 0.5, 0.1313], ["C", 0.0, 0.8333, 0.1313], ["C", 0.0, 0.3333, 0.1313], ["Si", 0.1667, 0.6667, 0.175], ["Si", 0.3333, 0.0, 0.175], ["Si", 0.1667, 0.1667, 0.175], ["Si", 0.3333, 0.5, 0.175], ["Si", 0.5, 0.8333, 0.175], ["Si", 0.5, 0.3333, 0.175], ["Si", 0.6667, 0.6667, 0.175], ["Si", 0.8333, 0.0, 0.175], ["Si", 0.6667, 0.1667, 0.175], ["Si", 0.8333, 0.5, 0.175], ["Si", 0.0, 0.8333, 0.175], ["Si", 0.0, 0.3333, 0.175], ["C", 1.0, 0.5, 0.1895], ["C", 0.1667, 0.8333, 0.1895], ["C", 0.0, 0.0, 0.1895], ["C", 0.1667, 0.3333, 0.1895], ["C", 0.3333, 0.6667, 0.1895], ["C", 0.3333, 0.1667, 0.1895], ["C", 0.5, 0.5, 0.1895], ["C", 0.6667, 0.8333, 0.1895], ["C", 0.5, 1.0, 0.1895], ["C", 0.6667, 0.3333, 0.1895], ["C", 0.8333, 0.6667, 0.1895], ["C", 0.8333, 0.1667, 0.1895], ["Si", 1.0, 0.5, 0.2334], ["Si", 0.1667, 0.8333, 0.2334], ["Si", 0.0, 0.0, 0.2334], ["Si", 0.1667, 0.3333, 0.2334], ["Si", 0.3333, 0.6667, 0.2334], ["Si", 0.3333, 0.1667, 0.2334], ["Si", 0.5, 0.5, 0.2334], ["Si", 0.6667, 0.8333, 0.2334], ["Si", 0.5, 1.0, 0.2334], ["Si", 0.6667, 0.3333, 0.2334], ["Si", 0.8333, 0.6667, 0.2334], ["Si", 0.8333, 0.1667, 0.2334], ["C", 0.1667, 0.6667, 0.248], ["C", 0.3333, 0.0, 0.248], ["C", 0.1667, 0.1667, 0.248], ["C", 0.3333, 0.5, 0.248], ["C", 0.5, 0.8333, 0.248], ["C", 0.5, 0.3333, 0.248], ["C", 0.6667, 0.6667, 0.248], ["C", 0.8333, 0.0, 0.248], ["C", 0.6667, 0.1667, 0.248], ["C", 0.8333, 0.5, 0.248], ["C", 0.0, 0.8333, 0.248], ["C", 0.0, 0.3333, 0.248], ["H", 0.1667, 0.6667, 0.2728], ["H", 0.3333, 0.0, 0.2728], ["H", 0.1667, 0.1667, 0.2728], ["H", 0.3333, 0.5, 0.2728], ["H", 0.5, 0.8333, 0.2728], ["H", 0.5, 0.3333, 0.2728], ["H", 0.6667, 0.6667, 0.2728], ["H", 0.8333, 0.0, 0.2728], ["H", 0.6667, 0.1667, 0.2728], ["H", 0.8333, 0.5, 0.2728], ["H", 0.0, 0.8333, 0.2728], ["H", 0.0, 0.3333, 0.2728], ["O", 0.997, 0.9904, 0.9619], ["O", 0.7137, 0.1383, 0.8471], ["Ti", 0.3336, 0.7782, 0.8812], ["O", 0.9491, 0.521, 0.7406], ["O", 0.7233, 0.5363, 0.8573], ["O", 0.7859, 0.7672, 0.8292], ["Zr", 0.7273, 0.3339, 0.8723], ["O", 0.131, 0.4812, 0.9173], ["Zr", 0.0532, 0.6238, 0.9248], ["O", 0.0443, 0.8003, 0.7249], ["O", 0.7832, 0.6178, 0.7842], ["O", 0.1242, 0.2095, 0.7916], ["O", 0.4448, 0.4, 0.7908], ["Zr", 0.2908, 0.5054, 0.7054], ["O", 0.2525, 0.0093, 0.8001], ["O", 0.05, 0.0873, 0.7303], ["O", 0.5063, 0.029, 0.6729], ["O", 0.0961, 0.3842, 0.8367], ["O", 0.0841, 0.6511, 0.7969], ["O", 0.278, 0.0739, 0.8958], ["O", 0.3542, 0.6716, 0.9613], ["O", 0.3807, 0.894, 0.845], ["O", 0.6692, 0.3652, 0.9625], ["Zr", 0.5782, 0.9478, 0.8186], ["Ti", 0.9164, 0.2687, 0.8248], ["O", 0.3755, 0.83, 0.7907], ["O", 0.2734, 0.5397, 0.7789], ["O", 0.8642, 0.2481, 0.8928], ["O", 0.8532, 0.5086, 0.9071], ["O", 0.5284, 0.2603, 0.8456], ["Zr", 0.6687, 0.4978, 0.9301], ["O", 0.7822, 0.0691, 0.7915], ["O", 0.3294, 0.8669, 0.9168], ["Ti", 0.7768, 0.0471, 0.8796], ["O", 0.0913, 0.3782, 0.7253], ["O", 0.4994, 0.9898, 0.9631], ["O", 0.9569, 0.3267, 0.7818], ["O", 0.9918, 0.0029, 0.6741], ["O", 0.1757, 0.8337, 0.671], ["Ti", 0.9619, 0.1219, 0.7678], ["O", 0.9749, 0.5052, 0.6732], ["O", 0.7385, 0.7208, 0.9073], ["O", 0.5687, 0.1195, 0.7952], ["O", 0.5746, 0.3029, 0.9037], ["Zr", 0.6809, 0.1309, 0.755], ["O", 0.4898, 0.636, 0.73], ["Zr", 0.3839, 0.274, 0.8813], ["Zr", 0.8827, 0.6218, 0.8245], ["Zr", 0.621, 0.6627, 0.8662], ["O", 0.6667, 0.8168, 0.6734], ["O", 0.9963, 0.5115, 0.9637], ["O", 0.9114, 0.031, 0.9065], ["O", 0.8147, 0.6625, 0.6754], ["O", 0.1769, 0.3449, 0.9623], ["O", 0.4332, 0.696, 0.9026], ["Ti", 0.0002, 0.2077, 0.702], ["O", 0.8305, 0.6777, 0.9602], ["O", 0.1632, 0.3331, 0.6725], ["O", 0.4966, 0.4996, 0.9602], ["O", 0.2227, 0.3017, 0.905], ["Ti", 0.0795, 0.5149, 0.765], ["O", 0.4844, 0.2406, 0.7525], ["O", 0.2682, 0.2187, 0.8381], ["O", 0.87, 0.1853, 0.9608], ["O", 0.8609, 0.4149, 0.8328], ["O", 0.4977, 0.487, 0.9004], ["Ti", 0.7616, 0.7742, 0.7876], ["O", 0.7865, 0.8097, 0.7305], ["Ti", 0.2249, 0.834, 0.8145], ["O", 0.6271, 0.9817, 0.9075], ["O", 0.9435, 0.9461, 0.7846], ["Ti", 0.8967, 0.8626, 0.9293], ["Ti", 0.6436, 0.674, 0.701], ["O", 0.8543, 0.1367, 0.7335], ["Zr", 0.3343, 0.4994, 0.9284], ["O", 0.6529, 0.3413, 0.6711], ["Ti", 0.9642, 0.9044, 0.7125], ["Zr", 0.4369, 0.2068, 0.8036], ["Zr", 0.0697, 0.0354, 0.8257], ["Ti", 0.4345, 0.7494, 0.7595], ["O", 0.697, 0.2657, 0.7211], ["O", 0.5503, 0.9277, 0.7425], ["O", 0.3378, 0.3526, 0.7237], ["Zr", 0.4797, 0.1641, 0.701], ["O", 0.343, 0.1764, 0.6719], ["O", 0.8632, 0.1813, 0.6729], ["O", 0.4919, 0.5263, 0.6734], ["O", 0.0567, 0.8293, 0.8349], ["O", 0.3128, 0.6542, 0.6729], ["Ti", 0.4864, 0.4114, 0.748], ["Zr", 0.8166, 0.4773, 0.7039], ["O", 0.3145, 0.1274, 0.9607], ["O", 0.044, 0.8399, 0.9151], ["Zr", 0.0131, 0.2535, 0.9255], ["O", 0.654, 0.5128, 0.7224], ["O", 0.4302, 0.546, 0.8446], ["Zr", 0.2784, 0.4199, 0.8147], ["O", 0.5853, 0.7752, 0.7895], ["O", 0.3362, 0.9798, 0.7235], ["O", 0.1504, 0.671, 0.8764], ["O", 0.2522, 0.6716, 0.7331], ["Ti", 0.2103, 0.8076, 0.7108], ["O", 0.1608, 0.8142, 0.9626], ["Ti", 0.2418, 0.9769, 0.9319], ["O", 0.6371, 0.8673, 0.8554], ["O", 0.659, 0.8426, 0.9608], ["O", 0.9367, 0.0964, 0.8439], ["Ti", 0.5176, 0.8621, 0.9381]]}, "structure_after_r2scan": {"lattice_angstrom": [[9.228, 5.328, 0.0], [-9.228, 5.328, 0.0], [0.0, 0.0, 43.156]], "sites_fractional": [["Si", 0.9969, 0.5027, 0.6354], ["Si", 0.1666, 0.8358, 0.6337], ["Si", 0.9988, 0.0019, 0.6347], ["Si", 0.167, 0.3343, 0.6339], ["Si", 0.3279, 0.6671, 0.6359], ["Si", 0.3351, 0.1676, 0.6353], ["Si", 0.4977, 0.5037, 0.6353], ["Si", 0.6656, 0.8324, 0.6354], ["Si", 0.5024, 0.0029, 0.6349], ["Si", 0.6644, 0.3351, 0.6341], ["Si", 0.8316, 0.6684, 0.6357], ["Si", 0.8377, 0.1701, 0.6354], ["C", 0.1642, 0.6677, 0.6203], ["C", 0.3347, 0.0016, 0.6201], ["C", 0.167, 0.1669, 0.6208], ["C", 0.3318, 0.5023, 0.6206], ["C", 0.4985, 0.8331, 0.6218], ["C", 0.4981, 0.3364, 0.6206], ["C", 0.6662, 0.6672, 0.6205], ["C", 0.8316, 0.0006, 0.6209], ["C", 0.6698, 0.1695, 0.6208], ["C", 0.8313, 0.5025, 0.6205], ["C", 0.998, 0.8347, 0.6209], ["C", 0.0012, 0.3371, 0.6206], ["Si", 0.1663, 0.6665, 0.5767], ["Si", 0.3338, 0.0003, 0.5767], ["Si", 0.1669, 0.1664, 0.5768], ["Si", 0.3331, 0.5005, 0.5768], ["Si", 0.4995, 0.833, 0.5772], ["Si", 0.4995, 0.334, 0.5768], ["Si", 0.6667, 0.6664, 0.5768], ["Si", 0.8327, 0.9999, 0.5769], ["Si", 0.6676, 0.1671, 0.5769], ["Si", 0.8329, 0.5007, 0.5768], ["Si", 0.9991, 0.8332, 0.5768], ["Si", 0.0001, 0.3342, 0.5768], ["C", 0.1667, 0.5, 0.5622], ["C", 0.3333, 0.8333, 0.5622], ["C", 0.1667, 1.0, 0.5622], ["C", 0.3333, 0.3333, 0.5622], ["C", 0.5, 0.6667, 0.5622], ["C", 0.5, 0.1667, 0.5622], ["C", 0.6667, 0.5, 0.5622], ["C", 0.8333, 0.8333, 0.5622], ["C", 0.6667, 1.0, 0.5622], ["C", 0.8333, 0.3333, 0.5622], ["C", 0.0, 0.6667, 0.5622], ["C", 0.0, 0.1667, 0.5622], ["Si", 0.1667, 0.5, 0.5183], ["Si", 0.3333, 0.8333, 0.5183], ["Si", 0.1667, 1.0, 0.5183], ["Si", 0.3333, 0.3333, 0.5183], ["Si", 0.5, 0.6667, 0.5183], ["Si", 0.5, 0.1667, 0.5183], ["Si", 0.6667, 0.5, 0.5183], ["Si", 0.8333, 0.8333, 0.5183], ["Si", 0.6667, 1.0, 0.5183], ["Si", 0.8333, 0.3333, 0.5183], ["Si", 0.0, 0.6667, 0.5183], ["Si", 0.0, 0.1667, 0.5183], ["C", 0.1667, 0.6667, 0.5037], ["C", 0.3333, 0.0, 0.5037], ["C", 0.1667, 0.1667, 0.5037], ["C", 0.3333, 0.5, 0.5037], ["C", 0.5, 0.8333, 0.5037], ["C", 0.5, 0.3333, 0.5037], ["C", 0.6667, 0.6667, 0.5037], ["C", 0.8333, 0.0, 0.5037], ["C", 0.6667, 0.1667, 0.5037], ["C", 0.8333, 0.5, 0.5037], ["C", 0.0, 0.8333, 0.5037], ["C", 0.0, 0.3333, 0.5037], ["Si", 0.1667, 0.6667, 0.46], ["Si", 0.3333, 0.0, 0.46], ["Si", 0.1667, 0.1667, 0.46], ["Si", 0.3333, 0.5, 0.46], ["Si", 0.5, 0.8333, 0.46], ["Si", 0.5, 0.3333, 0.46], ["Si", 0.6667, 0.6667, 0.46], ["Si", 0.8333, 0.0, 0.46], ["Si", 0.6667, 0.1667, 0.46], ["Si", 0.8333, 0.5, 0.46], ["Si", 0.0, 0.8333, 0.46], ["Si", 0.0, 0.3333, 0.46], ["C", 1.0, 0.5, 0.4455], ["C", 0.1667, 0.8333, 0.4455], ["C", 0.0, 0.0, 0.4455], ["C", 0.1667, 0.3333, 0.4455], ["C", 0.3333, 0.6667, 0.4455], ["C", 0.3333, 0.1667, 0.4455], ["C", 0.5, 0.5, 0.4455], ["C", 0.6667, 0.8333, 0.4455], ["C", 0.5, 1.0, 0.4455], ["C", 0.6667, 0.3333, 0.4455], ["C", 0.8333, 0.6667, 0.4455], ["C", 0.8333, 0.1667, 0.4455], ["Si", 1.0, 0.5, 0.4016], ["Si", 0.1667, 0.8333, 0.4016], ["Si", 0.0, 0.0, 0.4016], ["Si", 0.1667, 0.3333, 0.4016], ["Si", 0.3333, 0.6667, 0.4016], ["Si", 0.3333, 0.1667, 0.4016], ["Si", 0.5, 0.5, 0.4016], ["Si", 0.6667, 0.8333, 0.4016], ["Si", 0.5, 1.0, 0.4016], ["Si", 0.6667, 0.3333, 0.4016], ["Si", 0.8333, 0.6667, 0.4016], ["Si", 0.8333, 0.1667, 0.4016], ["C", 0.1667, 0.6667, 0.387], ["C", 0.3333, 0.0, 0.387], ["C", 0.1667, 0.1667, 0.387], ["C", 0.3333, 0.5, 0.387], ["C", 0.5, 0.8333, 0.387], ["C", 0.5, 0.3333, 0.387], ["C", 0.6667, 0.6667, 0.387], ["C", 0.8333, 0.0, 0.387], ["C", 0.6667, 0.1667, 0.387], ["C", 0.8333, 0.5, 0.387], ["C", 0.0, 0.8333, 0.387], ["C", 0.0, 0.3333, 0.387], ["H", 0.1667, 0.6667, 0.3622], ["H", 0.3333, 0.0, 0.3622], ["H", 0.1667, 0.1667, 0.3622], ["H", 0.3333, 0.5, 0.3622], ["H", 0.5, 0.8333, 0.3622], ["H", 0.5, 0.3333, 0.3622], ["H", 0.6667, 0.6667, 0.3622], ["H", 0.8333, 0.0, 0.3622], ["H", 0.6667, 0.1667, 0.3622], ["H", 0.8333, 0.5, 0.3622], ["H", 0.0, 0.8333, 0.3622], ["H", 0.0, 0.3333, 0.3622], ["Si", 0.9994, 0.4991, 0.0012], ["Si", 0.1665, 0.8266, 0.0008], ["Si", 0.9994, 0.9962, 0.0001], ["Si", 0.1679, 0.3325, 0.0005], ["Si", 0.3357, 0.6648, 1.0], ["Si", 0.33, 0.1572, 0.9989], ["Si", 0.4988, 0.4963, 0.9993], ["Si", 0.6659, 0.8327, 0.9998], ["Si", 0.5013, 0.9979, 0.0011], ["Si", 0.6673, 0.335, 0.9999], ["Si", 0.8336, 0.666, 0.9994], ["Si", 0.8397, 0.1682, 0.9986], ["C", 0.1689, 0.6634, 0.015], ["C", 0.3331, 0.9956, 0.0148], ["C", 0.1665, 0.1638, 0.0137], ["C", 0.3348, 0.4985, 0.0144], ["C", 0.5005, 0.8314, 0.0152], ["C", 0.4962, 0.3283, 0.0136], ["C", 0.666, 0.6648, 0.0135], ["C", 0.8335, 0.9985, 0.0139], ["C", 0.67, 0.1675, 0.0131], ["C", 0.8331, 0.5005, 0.015], ["C", 0.0004, 0.8306, 0.0144], ["C", 0.0018, 0.3332, 0.0148], ["Si", 0.1674, 0.6661, 0.0585], ["Si", 0.3332, 0.9993, 0.0584], ["Si", 0.1667, 0.166, 0.0579], ["Si", 0.3336, 0.4999, 0.0582], ["Si", 0.4999, 0.8327, 0.0585], ["Si", 0.4986, 0.3321, 0.0578], ["Si", 0.6664, 0.6662, 0.0579], ["Si", 0.8332, 0.9998, 0.058], ["Si", 0.6677, 0.1671, 0.0577], ["Si", 0.8331, 0.5004, 0.0584], ["Si", 0.9997, 0.8325, 0.0582], ["Si", 0.0002, 0.3332, 0.0583], ["C", 0.1667, 0.5, 0.0728], ["C", 0.3333, 0.8333, 0.0728], ["C", 0.1667, 1.0, 0.0728], ["C", 0.3333, 0.3333, 0.0728], ["C", 0.5, 0.6667, 0.0728], ["C", 0.5, 0.1667, 0.0728], ["C", 0.6667, 0.5, 0.0728], ["C", 0.8333, 0.8333, 0.0728], ["C", 0.6667, 1.0, 0.0728], ["C", 0.8333, 0.3333, 0.0728], ["C", 0.0, 0.6667, 0.0728], ["C", 0.0, 0.1667, 0.0728], ["Si", 0.1667, 0.5, 0.1167], ["Si", 0.3333, 0.8333, 0.1167], ["Si", 0.1667, 1.0, 0.1167], ["Si", 0.3333, 0.3333, 0.1167], ["Si", 0.5, 0.6667, 0.1167], ["Si", 0.5, 0.1667, 0.1167], ["Si", 0.6667, 0.5, 0.1167], ["Si", 0.8333, 0.8333, 0.1167], ["Si", 0.6667, 1.0, 0.1167], ["Si", 0.8333, 0.3333, 0.1167], ["Si", 0.0, 0.6667, 0.1167], ["Si", 0.0, 0.1667, 0.1167], ["C", 0.1667, 0.6667, 0.1313], ["C", 0.3333, 0.0, 0.1313], ["C", 0.1667, 0.1667, 0.1313], ["C", 0.3333, 0.5, 0.1313], ["C", 0.5, 0.8333, 0.1313], ["C", 0.5, 0.3333, 0.1313], ["C", 0.6667, 0.6667, 0.1313], ["C", 0.8333, 0.0, 0.1313], ["C", 0.6667, 0.1667, 0.1313], ["C", 0.8333, 0.5, 0.1313], ["C", 0.0, 0.8333, 0.1313], ["C", 0.0, 0.3333, 0.1313], ["Si", 0.1667, 0.6667, 0.175], ["Si", 0.3333, 0.0, 0.175], ["Si", 0.1667, 0.1667, 0.175], ["Si", 0.3333, 0.5, 0.175], ["Si", 0.5, 0.8333, 0.175], ["Si", 0.5, 0.3333, 0.175], ["Si", 0.6667, 0.6667, 0.175], ["Si", 0.8333, 0.0, 0.175], ["Si", 0.6667, 0.1667, 0.175], ["Si", 0.8333, 0.5, 0.175], ["Si", 0.0, 0.8333, 0.175], ["Si", 0.0, 0.3333, 0.175], ["C", 1.0, 0.5, 0.1895], ["C", 0.1667, 0.8333, 0.1895], ["C", 0.0, 0.0, 0.1895], ["C", 0.1667, 0.3333, 0.1895], ["C", 0.3333, 0.6667, 0.1895], ["C", 0.3333, 0.1667, 0.1895], ["C", 0.5, 0.5, 0.1895], ["C", 0.6667, 0.8333, 0.1895], ["C", 0.5, 1.0, 0.1895], ["C", 0.6667, 0.3333, 0.1895], ["C", 0.8333, 0.6667, 0.1895], ["C", 0.8333, 0.1667, 0.1895], ["Si", 1.0, 0.5, 0.2334], ["Si", 0.1667, 0.8333, 0.2334], ["Si", 0.0, 0.0, 0.2334], ["Si", 0.1667, 0.3333, 0.2334], ["Si", 0.3333, 0.6667, 0.2334], ["Si", 0.3333, 0.1667, 0.2334], ["Si", 0.5, 0.5, 0.2334], ["Si", 0.6667, 0.8333, 0.2334], ["Si", 0.5, 1.0, 0.2334], ["Si", 0.6667, 0.3333, 0.2334], ["Si", 0.8333, 0.6667, 0.2334], ["Si", 0.8333, 0.1667, 0.2334], ["C", 0.1667, 0.6667, 0.248], ["C", 0.3333, 0.0, 0.248], ["C", 0.1667, 0.1667, 0.248], ["C", 0.3333, 0.5, 0.248], ["C", 0.5, 0.8333, 0.248], ["C", 0.5, 0.3333, 0.248], ["C", 0.6667, 0.6667, 0.248], ["C", 0.8333, 0.0, 0.248], ["C", 0.6667, 0.1667, 0.248], ["C", 0.8333, 0.5, 0.248], ["C", 0.0, 0.8333, 0.248], ["C", 0.0, 0.3333, 0.248], ["H", 0.1667, 0.6667, 0.2728], ["H", 0.3333, 0.0, 0.2728], ["H", 0.1667, 0.1667, 0.2728], ["H", 0.3333, 0.5, 0.2728], ["H", 0.5, 0.8333, 0.2728], ["H", 0.5, 0.3333, 0.2728], ["H", 0.6667, 0.6667, 0.2728], ["H", 0.8333, 0.0, 0.2728], ["H", 0.6667, 0.1667, 0.2728], ["H", 0.8333, 0.5, 0.2728], ["H", 0.0, 0.8333, 0.2728], ["H", 0.0, 0.3333, 0.2728], ["O", 0.9952, 0.9846, 0.962], ["O", 0.7186, 0.1211, 0.8467], ["Ti", 0.3393, 0.7744, 0.8818], ["O", 0.962, 0.5104, 0.7387], ["O", 0.723, 0.5182, 0.8579], ["O", 0.7893, 0.7488, 0.8298], ["Zr", 0.7255, 0.3146, 0.8733], ["O", 0.1256, 0.4657, 0.9175], ["Zr", 0.0526, 0.6108, 0.9244], ["O", 0.0503, 0.7754, 0.7253], ["O", 0.7795, 0.5862, 0.7862], ["O", 0.1089, 0.1827, 0.7911], ["O", 0.4453, 0.3768, 0.7905], ["Zr", 0.2938, 0.4974, 0.7056], ["O", 0.2574, 0.9917, 0.8001], ["O", 0.0629, 0.0586, 0.7282], ["O", 0.5119, 0.0166, 0.6725], ["O", 0.0922, 0.3575, 0.8353], ["O", 0.0864, 0.6335, 0.7976], ["O", 0.2735, 0.0639, 0.896], ["O", 0.3527, 0.6671, 0.9614], ["O", 0.3856, 0.8807, 0.8443], ["O", 0.6677, 0.3576, 0.9629], ["Zr", 0.5865, 0.9323, 0.8172], ["Ti", 0.9121, 0.2437, 0.8235], ["O", 0.3831, 0.8142, 0.7907], ["O", 0.2595, 0.5079, 0.7793], ["O", 0.8594, 0.2291, 0.8938], ["O", 0.852, 0.4943, 0.9077], ["O", 0.5276, 0.2397, 0.846], ["Zr", 0.6666, 0.4863, 0.9305], ["O", 0.7968, 0.0533, 0.7926], ["O", 0.3327, 0.8634, 0.9171], ["Ti", 0.7759, 0.0296, 0.8801], ["O", 0.097, 0.3601, 0.7251], ["O", 0.4999, 0.9855, 0.9632], ["O", 0.9258, 0.3203, 0.7819], ["O", 0.9965, 0.0082, 0.6731], ["O", 0.1612, 0.8377, 0.6714], ["Ti", 0.9692, 0.072, 0.7644], ["O", 0.981, 0.5056, 0.6731], ["O", 0.7388, 0.7089, 0.9069], ["O", 0.5824, 0.1116, 0.795], ["O", 0.5712, 0.2904, 0.904], ["Zr", 0.7191, 0.149, 0.7574], ["O", 0.4997, 0.6401, 0.7286], ["Zr", 0.3827, 0.2625, 0.8809], ["Zr", 0.8875, 0.6007, 0.8262], ["Zr", 0.6202, 0.6445, 0.8662], ["O", 0.6679, 0.8153, 0.6734], ["O", 0.9962, 0.5087, 0.964], ["O", 0.9077, 0.016, 0.9075], ["O", 0.8263, 0.67, 0.6753], ["O", 0.1764, 0.3376, 0.9625], ["O", 0.4291, 0.6843, 0.903], ["Ti", 0.0053, 0.1891, 0.7004], ["O", 0.8278, 0.6722, 0.9605], ["O", 0.1687, 0.3298, 0.6723], ["O", 0.4965, 0.4949, 0.9606], ["O", 0.2235, 0.291, 0.9056], ["Ti", 0.0797, 0.4968, 0.7661], ["O", 0.4867, 0.2227, 0.7509], ["O", 0.2661, 0.1987, 0.8373], ["O", 0.8685, 0.1793, 0.9612], ["O", 0.8656, 0.3987, 0.8356], ["O", 0.4963, 0.4759, 0.901], ["Ti", 0.7609, 0.745, 0.789], ["O", 0.8054, 0.8032, 0.7274], ["Ti", 0.2303, 0.8174, 0.8142], ["O", 0.6215, 0.9651, 0.9065], ["O", 0.9481, 0.9082, 0.7848], ["Ti", 0.8957, 0.8488, 0.9302], ["Ti", 0.6494, 0.6732, 0.7002], ["O", 0.8673, 0.1152, 0.7338], ["Zr", 0.3323, 0.4882, 0.9286], ["O", 0.6575, 0.3345, 0.6719], ["Ti", 0.9775, 0.877, 0.7073], ["Zr", 0.4427, 0.1875, 0.8036], ["Zr", 0.0694, 0.0126, 0.8267], ["Ti", 0.4527, 0.7583, 0.7565], ["O", 0.711, 0.2613, 0.7216], ["O", 0.5722, 0.938, 0.7447], ["O", 0.346, 0.3514, 0.7246], ["Zr", 0.4879, 0.1478, 0.701], ["O", 0.3511, 0.1673, 0.6731], ["O", 0.8685, 0.1787, 0.6733], ["O", 0.4938, 0.5234, 0.6735], ["O", 0.0622, 0.8111, 0.8356], ["O", 0.308, 0.6569, 0.674], ["Ti", 0.4945, 0.3959, 0.7478], ["Zr", 0.8239, 0.4724, 0.7041], ["O", 0.3149, 0.1228, 0.9609], ["O", 0.043, 0.8292, 0.9157], ["Zr", 0.0113, 0.2387, 0.9265], ["O", 0.66, 0.508, 0.7227], ["O", 0.4302, 0.5185, 0.8445], ["Zr", 0.2777, 0.3959, 0.8141], ["O", 0.5922, 0.7601, 0.7878], ["O", 0.3386, 0.9537, 0.7216], ["O", 0.1556, 0.662, 0.8773], ["O", 0.2644, 0.6617, 0.7336], ["Ti", 0.2146, 0.7847, 0.7079], ["O", 0.1635, 0.8124, 0.9629], ["Ti", 0.2435, 0.9708, 0.9328], ["O", 0.6368, 0.8479, 0.8545], ["O", 0.6567, 0.8369, 0.9612], ["O", 0.9381, 0.0704, 0.8454], ["Ti", 0.5151, 0.8538, 0.939]]}, "definitions": "The barrier for holes is the channel's valence edge less the insulator's, and that for electrons is the insulator's conduction edge less the channel's. By our own rule, the glass's valence edge passes over one filled level for every 20 anions, which in oxides usually puts it 0.2 to 0.7 eV under the highest, and with nitrogen can put it further. Its conduction edge passes over up to as many empty levels that are spread over fewer than ten atoms.", "notes_on_the_results": {"known_limit": "Against 12 measured cases on GaN and SiC, ten of this method's conduction edges were within about 0.8 eV, as often high as low. MgO's was about 3 eV too low, and that of an oxide of Al and Ti 1.5 eV too high. So a change in the barrier for electrons between insulators was no better than predicting none. "}, "run_times": ["r²SCAN and HSE06 on the channel's crystal (8 atoms): 8 s on 16 vCPUs (Intel Xeon).", "melt, quench and vibrations of the glass with PET-MAD, 6 runs (102 atoms): 2,194 to 2,391 s each on 4 vCPUs (AMD EPYC).", "r²SCAN relaxation of the glass in the DFT code, 6 runs (102 atoms): 197 to 499 s each on 16 vCPUs (AMD EPYC, Intel Xeon).", "levels of the glass in the DFT code, once with HSE06 and twice with dielectric-dependent PBE0, 6 runs (102 atoms): 235 to 351 s each on 16 vCPUs (AMD EPYC, Intel Xeon).", "melt and quench of the insulator on the channel with PET-MAD, 10 runs (276 atoms): 618 to 2,165 s each on 16 vCPUs (AMD EPYC, Intel Xeon).", "r²SCAN relaxation of the stack in the DFT code, 10 runs (372 atoms): 172 to 647 s each on 16 vCPUs (AMD EPYC, Intel Xeon)."]}